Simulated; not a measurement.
{"molecule": "GeI4", "what": "The cross section and rate for the ionisation of germanium tetraiodide by electrons, with its polarisability, in the gas", "formula": "GeI4", "about": "Each species is calculated as one molecule in vacuum, in its lowest form found. Molecules are chosen to fill series, and some have never been made.", "series": ["The ions of MI4, in the gas", "The ions of GeI3X, in the gas", "The ions of GeX4, in the gas", "The ions of GeH₄₋ₙIₙ, in the gas", "The ions of GeMe₄₋ₙIₙ, in the gas", "The ions of GeF₄₋ₙIₙ, in the gas", "The ions of GeCl₄₋ₙIₙ, in the gas", "The ions of GeBr₄₋ₙIₙ, in the gas", "The ions of GeIₙ, in the gas"], "method": {"structure": "The lowest form found of the neutral, a singlet, from starts that the learned potential OrbMol-v2 proposed. It was relaxed in ωB97X-D3(BJ), in PySCF.", "cross_section": "The binary-encounter-Bethe (BEB) model of Kim and Rudd (Phys. Rev. A 50, 3954), a formula with no fitted constant, on the binding and kinetic energies of Hartree–Fock orbitals from PySCF 2.15.1. Those are in def2-TZVP. The level with the largest share (80%) of the orbital that ωB97X-D3(BJ)'s ion lacks is moved to ωB97M-V's vertical ionisation energy, as is any that lies above that, and the others keep Hartree–Fock's energies, which are often too deep. The rates depend strongly on those levels, so they're rougher than the peak. It's the total over all the ions that a collision gives, but leaves out excitation followed by autoionisation. Orbitals of like energies are listed together. Atoms beyond Ne have that basis uncontracted, and SBKJC core potentials, after Huo and Kim (Chem. Phys. Lett. 319, 576). Ionisation from those cores is left out.", "on_G₀W₀'s_levels": "The same sum, on ωB97X-D3(BJ)'s orbitals in that basis, with their binding energies from PySCF's G₀W₀ (density-fitted, by analytic continuation), and with no level moved. Each estimates a band of the photoelectron spectrum, without spin–orbit coupling, though beyond about 20 eV a real band often breaks up into satellites. Levels that DFT puts deeper than 40 eV only keep DFT's energies, and are marked so. A level's make-up is Löwdin's, in the free atoms' orbitals.", "dipole_and_polarisability": "ωB97M-V without its VV10 term, in PySCF, with all electrons in x2c-TZVPPall and diffuse functions. The polarisability is the electronic part alone, from the dipole in small static fields."}, "checks_against_measurements": ["On 13 measured peak cross sections of main-group molecules (etchants, CO2 and halides of Si, Ga, Ge and Sn), BEB on Hartree–Fock's levels is off by a mean of 1.54 Å² (20.6%), and it misses the limits that were set beforehand (20% in values, 50% in their differences, and 85% of those with the right sign). Its mean signed error is -9.8%, and its largest is 3.71 Å². Its differences between related molecules are 38% off, and 10 of the 11 that are clearly not zero have the right sign. On those 13, BEB on G₀W₀'s levels is off by 22.7%, and misses the limits too. On 7 more (alcohols, oxides of nitrogen and C2H2), which are too few to judge, the two are off by 12.5% and 20.6%, or 16.1% and 19.5% with a rough value for SiMe4.", "The rates, and the cross sections away from the peak, aren't checked.", "On 240 measured photoelectron bands up to 20 eV, of 50 small closed-shell molecules with no metal (matched in order), G₀W₀ is off by a mean of 0.24 eV (1.6%) and at most 1.0 eV, which passes the limit of 3% that was set beforehand. On 58 measured first bands of closed shells, many with heavy atoms, G₀W₀ is off by a mean of 0.15 eV (1.3%) and at most 0.5 eV, which passes the limit of 3% that was set beforehand. Radicals' aren't checked.", "On 16 measured polarisabilities (of hydrides, halides, three metallocenes and OsO4), ωB97M-V is off by a mean of 0.31 Å³ (3.6%), which passes the limit of 6% that was set beforehand, as do its trends. It had no case like this one, so this counts as unchecked."], "vertical_ionisation_energy_eV": {"ωB97M-V": 9.56, "PBE0-D3(BJ)": 9.11, "r²SCAN-D4": 8.88, "B2GP-PLYP-D3(BJ)": 9.43, "CCSD(T)": 9.44}, "Hartree–Fock_orbitals_[binding_eV,kinetic_eV,electrons]": [[10.2, 14.2, 6, "moved to the ionisation energy"], [10.7, 13.8, 6], [11.3, 12.3, 4], [13.2, 12.2, 6], [18.1, 11.7, 2], [24.7, 10.4, 6], [26.5, 7.8, 2]], "BEB_cross_section_Å²": {"10 eV": 0.288, "12 eV": 2.55, "15 eV": 7.21, "20 eV": 13.4, "30 eV": 20.1, "50 eV": 23.6, "70 eV": 23.1, "100 eV": 21.0, "200 eV": 15.1, "500 eV": 8.2, "1000 eV": 4.82}, "its_peak": {"eV": 54, "Å²": 23.7}, "BEB_rate_coefficient_for_Maxwellian_electrons_m³_per_s": {"kT = 2 eV": {"value": 1.2e-15, "with_the_methods'_highest_and_lowest_ionisation_energies": [1.2e-15, 1.6e-15]}, "kT = 3 eV": {"value": 8.9e-15, "with_the_methods'_highest_and_lowest_ionisation_energies": [8.9e-15, 1.1e-14]}, "kT = 5 eV": {"value": 5e-14, "with_the_methods'_highest_and_lowest_ionisation_energies": [5e-14, 5.6e-14]}, "kT = 10 eV": {"value": 2.1e-13, "with_the_methods'_highest_and_lowest_ionisation_energies": [2.1e-13, 2.3e-13]}}, "on_G₀W₀'s_levels": {"G₀W₀_levels_[binding_eV,kinetic_eV,electrons,make-up]": [[9.8, 14.4, 6, "100% I 5p"], [10.2, 13.9, 6, "99% I 5p"], [10.7, 12.4, 4, "99% I 5p"], [12.5, 12.3, 6, "66% I 5p, 27% Ge 4p"], [16.7, 11.9, 2, "35% I 5p, 33% Ge 4s"], [21.4, 10.6, 6, "87% I 5s"], [22.8, 7.8, 2, "66% I 5s, 28% Ge 4s"]], "BEB_cross_section_Å²": {"10 eV": 0.153, "12 eV": 2.96, "15 eV": 8.13, "20 eV": 14.7, "30 eV": 22.0, "50 eV": 25.5, "70 eV": 24.8, "100 eV": 22.4, "200 eV": 16.0, "500 eV": 8.68, "1000 eV": 5.09}, "its_peak": {"eV": 52, "Å²": 25.5}, "BEB_rate_coefficient_for_Maxwellian_electrons_m³_per_s": {"kT = 2 eV": 1.4e-15, "kT = 3 eV": 9.9e-15, "kT = 5 eV": 5.5e-14, "kT = 10 eV": 2.3e-13}, "agreement": "Its first level, at 9.75 eV, is 1% below ωB97M-V's vertical ionisation energy without its spin–orbit shift. Its peak is 8% above that on Hartree–Fock's levels, and its rate at kT = 3 eV is 12% above theirs."}, "in_ωB97M-V": {"dipole_moment_D": 0.01, "mean_polarisability_Å³": 25.9}, "atoms_in_ωB97X-D3(BJ)_Å": "Ge 0.000 0.000 0.000; I 0.587 -2.393 0.128; I 0.101 0.744 -2.350; I 1.593 1.320 1.344; I -2.284 0.338 0.868", "run_times": ["ωB97X-D3(BJ) relaxations of a neutral species, with its vibrations, and its single points in four functionals and with spin–orbit coupling, and its ions at that structure, its Hartree–Fock orbitals and its dipole in small fields, in PySCF (5 atoms): 1,336 s on 8 vCPUs (AMD EPYC).", "ωB97X-D3(BJ) single points of a neutral and its cation, with the neutral's Hartree–Fock orbitals and G0W0 levels, in PySCF (5 atoms): 137 s on 8 vCPUs (Intel Xeon)."]}